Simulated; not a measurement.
{"material": "amorphous Ti₇₄Nb₂₀Pb₆ oxide", "nominal_atomic_percent": {"Nb": 6.58, "O": 67.11, "Pb": 1.97, "Ti": 24.34}, "how_its_cells_were_made": "The learned potential PET-MAD-S 1.6 cooled 6 melts of about 99 atoms (starting temperature 2900 to 3200 K) at 65 to 70 K/ps, with its pressure corrected to DFT's, to 45% of their starting temperature, and then to 300 K in a few ps. VASP, in r²SCAN+rVV10 without spin, then relaxed each glass's atoms and volume at 0 K. Springs kept the hot anions from pairing. So fast a quench leaves more disorder than a real glass has, and the composition may really crystallise or unmix.", "cell": "Number 6 of 6. One cell's values scatter about the glass's.", "atoms_in_the_cell": {"Nb": 6, "O": 65, "Pb": 2, "Ti": 24}, "structure": {"method": "A learned potential's quench, last relaxed in r²SCAN+rVV10 by our DFT code.", "cubic_cell_side_angstrom": 10.463, "positions_angstrom": {"Nb": [[3.88, 9.61, 4.63], [2.99, 2.29, 7.77], [2.27, 8.44, 7.23], [8.33, 4.04, 2.59], [6.05, 1.73, 1.18], [6.92, 4.81, 5.44]], "O": [[0.29, 2.51, 5.22], [4.33, 2.64, 1.04], [7.29, 0.67, 4.36], [0.51, 0.43, 9.9], [9.11, 2.13, 2.45], [6.41, 2.92, 5.79], [7.41, 0.16, 1.57], [0.11, 6.43, 9.29], [5.87, 7.82, 1.8], [8.28, 8.76, 3.12], [5.85, 0.9, 10.06], [0.88, 2.65, 8.23], [1.93, 4.81, 4.84], [0.68, 8.28, 3.32], [4.02, 2.85, 3.94], [8.6, 6.04, 2.22], [6.7, 5.27, 3.49], [0.62, 6.41, 1.37], [2.78, 4.17, 7.95], [2.87, 1.42, 9.45], [0.24, 5.13, 6.71], [4.79, 2.28, 7.76], [9.01, 1.91, 10.07], [4.16, 6.32, 3.37], [7.11, 3.42, 0.92], [5.67, 8.22, 7.69], [6.72, 8.64, 9.9], [2.51, 0.48, 1.3], [1.67, 8.57, 9.1], [4.23, 9.37, 0.01], [6.28, 6.73, 5.48], [4.8, 0.54, 5.39], [7.74, 5.84, 9.9], [6.39, 0.21, 7.62], [6.8, 3.39, 8.72], [8.03, 5.27, 6.76], [8.58, 4.06, 4.55], [1.97, 8.58, 0.97], [3.49, 6.69, 0.27], [10.29, 10.41, 1.94], [2.49, 1.73, 6.11], [9.35, 6.78, 4.87], [3.02, 6.75, 7.76], [3.81, 8.04, 5.88], [10.44, 4.41, 3.09], [2.13, 9.59, 5.61], [4.95, 0.9, 2.66], [9.49, 4.29, 0.83], [5.59, 8.77, 4.23], [5.63, 5.87, 8.22], [8.39, 7.64, 7.74], [9.57, 4.16, 8.73], [4.67, 4.96, 5.72], [3.37, 8.9, 2.91], [8.99, 8.04, 0.73], [2.24, 0.62, 3.7], [2.71, 4.22, 2.37], [0.57, 7.8, 6.77], [9.96, 0.08, 4.55], [6.71, 2.8, 3.1], [8.53, 1.7, 7.47], [1.23, 2.56, 1.39], [3.54, 9.86, 8.09], [1.75, 4.84, 10.2], [0.44, 0.22, 7.17]], "Pb": [[4.33, 4.59, 9.8], [7.27, 9.26, 5.88]], "Ti": [[9.57, 7.44, 3.16], [5.78, 6.97, 3.58], [1.0, 0.74, 5.47], [8.24, 3.66, 9.76], [1.11, 4.47, 1.56], [0.13, 4.2, 4.97], [7.41, 8.83, 1.23], [6.96, 7.16, 8.72], [4.66, 6.56, 6.8], [10.3, 1.45, 0.9], [1.54, 9.7, 2.52], [5.32, 9.75, 8.79], [8.74, 0.4, 3.28], [3.1, 2.09, 2.29], [3.98, 8.15, 1.27], [5.71, 1.8, 4.22], [3.52, 4.65, 4.16], [9.61, 6.67, 6.69], [10.08, 1.32, 8.36], [6.69, 2.08, 7.47], [2.39, 10.22, 9.98], [1.64, 7.02, 10.32], [9.32, 6.25, 0.33], [0.88, 4.56, 8.47]]}}, "density": {"method": "The volume that VASP's r²SCAN+rVV10 gave after the learned potential's quench.", "known_error": "It was 4% from the measured density (root mean square) in 45 oxide glasses and dense films.", "g_per_cm3": 4.58}, "thermal_conductivity": {"method": "Calculated by the harmonic theory of Allen and Feldman, in r²SCAN+rVV10 without spin, by our plane-wave PAW DFT code. That relaxed the cell's atoms again at its volume, to 0.003 eV/Å, and found its force constants by perturbation theory, at 500 eV and Γ. They were interpolated to 4×4×4 wavevectors, with the long-ranged forces of the Born charges. A mode's diffusivity sums its couplings to the others by the heat flux, and we gave that sum's delta function a Gaussian's standard deviation of 1.2 meV, which is four spacings of the lower half of the modes. The modes have Bose–Einstein statistics, and the structure is frozen at every temperature. Anharmonicity, the long free paths of sound waves, any electrons' heat and a film's interfaces are left out.", "known_error": "It usually reads low, and it failed its check on films. For about 55 bulk oxide glasses at room temperature, it gave a median 0.8 of the measured value, and 0.65 to 1.1 for eight in ten. About a quarter of those were measured as diffusivities, which we multiplied by our own heat capacities. For 19 oxide and nitride films the median was 0.8 too, but that range was 0.5 to 1.6, and it predicted the changes between one laboratory's films no better than assuming none. In–Zn and In–Ga–Zn oxides read 0.45 to 0.75, and no oxide of Hf or Zr could be checked. Other temperatures are nearly unchecked, and the cold values can be much lower still, as Si₃N₄'s was at 100 K.", "at_300_k_w_per_m_k": 1.08, "along_x_y_and_z_at_300_k_w_per_m_k": [1.16, 1.01, 1.07], "by_temperature_w_per_m_k": {"100 K": 0.491, "150 K": 0.717, "200 K": 0.88, "250 K": 0.997, "300 K": 1.08, "400 K": 1.19, "500 K": 1.25, "600 K": 1.28}}, "dielectric_response": {"method": "Perturbation theory in r²SCAN+rVV10 by our DFT code, on a shifted 2×2×2 mesh, with the ions' part from the harmonic modes at Γ. One soft mode can dominate that part in a cell.", "known_error": "These weren't themselves checked against measurements. In 356 oxide cells both constants were a median 2% above those of a method in VASP, whose static constant erred by about 25% against measured oxides. That one was 1.6 to 1.8 times too high for five of nine films with much La or Zr, and only 0.4 to 0.6 of the four highest measured constants, those of Nb₂O₅, SrTa₂O₆, LaLuO₃ and a bismuth borate.", "electronic_dielectric_constant": 5.64, "static_dielectric_constant": 34.8, "mean_born_charges_e": {"Nb": 6.24, "O": -2.69, "Pb": 3.54, "Ti": 5.43}}, "run_times": ["r²SCAN+rVV10 relaxation, perturbation theory with a field and Allen–Feldman sums in our DFT code (97 atoms): 477 s on 16 vCPUs (AMD EPYC)."]}